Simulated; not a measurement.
{"formula": "ScPt5Ga", "space_group": "P4/mmm", "property": "plasma frequency and Fermi velocity", "method": {"name": "r²SCAN", "program": "The DFT code and BoltzTraP2 26.3.1", "known_error": "In our tests on 28 metals, its plasma frequencies missed the measured ones by 13% in the median and were mostly too high, most of all in the magnets Fe and FeSn, at 1.7 and 2.6 times the measured."}, "notes": ["BoltzTraP2 interpolated the bands from 1092 irreducible k-points. The sums over the Fermi surface are at 300 K, without spin–orbit coupling. The plasma frequency is Drude's, unscreened. All electrons are taken to have one mean free path λ, which isn't calculated. Correlations that make electrons heavier are left out."], "values": {"plasma_frequency_eV": 4.66, "rms_fermi_velocity_1e5_m_per_s": 4.75, "resistivity_times_mean_free_path_1e-16_ohm_m2": 12.7, "lowest_plasma_frequency_eV": 3.55, "highest_plasma_frequency_eV": 5.13, "resistivity_times_mean_free_path_along_best_axis_1e-16_ohm_m2": 11.2, "resistivity_times_mean_free_path_along_worst_axis_1e-16_ohm_m2": 17.5}, "structure": {"cell": {"a": 3.96, "c": 7.204}, "sites": [["Sc", "1a", 0, 0, 0], ["Pt", "1c", 0.5, 0.5, 0], ["Pt", "4i", 0, 0.5, 0.2799], ["Ga", "1d", 0.5, 0.5, 0.5]], "relaxed_in": "r²SCAN", "starting_structure": "a calculated one from the Alexandria database"}, "ground_state": {"method": "r²SCAN", "program": "dft", "energy_above_hull_meV_per_atom": 33, "magnetic_order": "none"}, "notes_on_the_results": {"notes": ["The plasma frequency is 5.13 eV in the ab plane and 3.55 along c, with a root mean square of 4.66. On their own k-mesh, these sums have 0.59 states per eV and atom at the Fermi level.", "The resistivity times λ is 11.2 × 10⁻¹⁶ Ω m² in the ab plane and 17.5 along c, with a harmonic mean of 12.7."]}, "run_times": {"this_property": ["r²SCAN single point with band energies, 2 runs (7 atoms, 384 k-points): 14 s (bands at 75 k-points) and 14 s (bands at 175 k-points) on 4 vCPUs (AMD EPYC).", "r²SCAN single point with band energies, 5 runs (7 atoms, 384 k-points): from 8 s (bands at 320 k-points) to 13 s (bands at 1,092 k-points) on 16 vCPUs (AMD EPYC), summing to 49 s.", "BoltzTraP2, band interpolation and Boltzmann transport, 4 runs (7 atoms): from 7 s (5 bands, 75 irreducible k-points) to 18 s (6 bands, 1,092 irreducible k-points) on 4 vCPUs (AMD EPYC), summing to 44 s.", "Together these used 18 vCPU-minutes."]}}